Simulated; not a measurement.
{"formula": "BaZnBe2F8", "space_group": "C2/m", "property": "refractive index and optical absorption", "method": {"name": "r²SCAN by independent particles, moved to HSE06's gap, without excitons, local fields, phonons or spin–orbit coupling", "program": "dft", "known_error": "In our tests on 54 crystals with direct gaps over 1.2 eV, it missed the refractive index measured below the gap by 3% on average, while Abbe numbers were about a quarter too high, and absorption near the edge was often only half the measured."}, "notes": ["The onsets rest on HSE06's gap, which is too narrow in such halides, and leave out excitons, which lower a real edge and so take back part of that error. In our tests on five, that gap lay from 1.5 eV under the measured edge of absorption to 0.3 above it.", "The remaining notes are on the crystal's structure and ground state.", "The gap of a halide in r²SCAN is typically 25 to 35% too narrow, by our tests."], "structure": {"cell": {"a": 8.045, "b": 5.289, "c": 7.637, "beta": 95.6}, "sites": [["Ba", "2a", 0, 0, 0], ["Zn", "2c", 0, 0, 0.5], ["Be", "4i", 0.3761, 0, 0.7107], ["F", "4i", 0.2405, 0, 0.5588], ["F", "4i", 0.3153, 0, 0.8998], ["F", "8j", 0.0138, 0.2587, 0.2992]], "relaxed_in": "r²SCAN", "starting_structure": "a calculated one from the Alexandria database"}, "values": {"refractive_index_at_long_wavelengths": 1.41, "electronic_permittivity": 1.99, "refractive_index_at_589_nm": 1.42, "refractive_index_at_589_nm_by_polarisation": {"perpendicular to the bc plane": 1.41, "along b": 1.41, "along c": 1.43}, "birefringence_at_long_wavelengths": 0.015, "birefringence_at_589_nm": 0.016, "abbe_number": 120, "onset_of_direct_absorption_at_1_per_μm_eV": 9.27, "onset_above_band_gap_eV": 0.77, "onset_of_direct_absorption_at_10_per_μm_eV": 10.2, "direct_absorption_at_589_nm_per_μm": 0, "efficiency_of_an_ideal_solar_cell_0.5_μm_thick_by_direct_absorption_percent": 0.0}, "ground_state": {"method": "r²SCAN", "program": "dft", "energy_above_hull_meV_per_atom": 36, "magnetic_order": "none"}, "notes_on_the_results": {"notes": ["Every transition is moved up by 1.79 eV, which makes the least direct gap 8.70 eV, as in HSE06. The band gap in HSE06 is 8.50 eV, and without phonons nothing is absorbed between the two.", "The transition across r²SCAN's least direct gap, at Γ, is forbidden or nearly so: its Kane energy 2|p|²/m is under 0.01 eV. The first transition at that point whose mean Kane energy is 1 eV or more lies 1.14 eV higher.", "Direct absorption that is under 1 per μm, but can still matter in a thick piece, begins at the least direct gap of 8.70 eV.", "Some polarisation reaches 1 per μm at 9.16 eV, and at 9.75 eV all of them do, a spread of 0.58 eV. The first polarisation lies along b and the last perpendicular to the ab plane, 90° apart.", "Up to 16 eV, the mean ε₂, smoothed by 0.1 eV, has peaks of 1.7 at 12.1 eV, 1.6 at 13.9 eV, 1.5 at 14.6 eV and 1.4 at 15.6 eV."]}, "run_times": {"this_property": ["HSE06 single point with band energies (12 atoms, 36 k-points, bands at 4 k-points): 13 s on 16 vCPUs (Intel Xeon).", "r²SCAN single point with independent-particle optics (12 atoms, 108 k-points, 87 bands, k·p interpolation between the k-points): 27 s on 4 vCPUs (AMD EPYC).", "r²SCAN single point with independent-particle optics (12 atoms, 108 k-points, 1 k-point for the optics, 32 empty bands): 9 s on 4 vCPUs (AMD EPYC).", "Together these used 5.9 vCPU-minutes."]}}